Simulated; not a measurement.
{"formula": "Ca9In3O2", "space_group": "C2/m", "property": "Bader charges", "method": {"name": "r²SCAN, with Bader's analysis of the density", "program": "our DFT code", "known_error": "In our tests on over 100 crystals, our DFT code's and VASP's mean charges of an element differed by 0.01 e in the median, and by about 0.3 e at most, in perchlorates, where our DFT code's match a calculation with all the electrons."}, "notes": ["Sites are numbered by element in the order of the structure's list, and are given only where an element's atoms differ by 0.05 e or more.", "A Bader charge is not an oxidation state: in a salt it's usually smaller, and in an alloy it also counts how the atoms share the space.", "Our own script averages the atoms' charges, and gives any maximum of the density on a bond between two like atoms of a non-metal or metalloid to those atoms.", "Electrons between the atoms, as in an electride, count as an atom's unless the density has a maximum there.", "The remaining notes are on the crystal's structure and ground state.", "r²SCAN can give a metal moments that are too large, or that the real one lacks, and can choose the wrong order."], "structure": {"cell": {"a": 11.847, "b": 7.118, "c": 8.568, "beta": 93.55}, "sites": [["Ca", "2a", 0, 0, 0], ["Ca", "4e", 0.25, 0.25, 0], ["Ca", "4i", 0.3341, 0, 0.3219], ["Ca", "8j", 0.0915, 0.2379, 0.3236], ["In", "2b", 0, 0.5, 0], ["In", "4i", 0.1645, 0, 0.663], ["O", "4i", 0.1688, 0, 0.1646]], "relaxed_in": "r²SCAN", "starting_structure": "a calculated one from the Alexandria database"}, "values": {"mean_charges_e": {"Ca": 1.28, "In": -2.6, "O": -1.58}, "charges_of_unlike_sites_e": {"Ca1": 1.32, "Ca2": 1.33, "Ca3": 1.24, "Ca4": 1.26}, "mean_basin_volumes_Å3": {"Ca": 16.3, "In": 57.6, "O": 16.5}, "electrons_outside_the_atoms_per_formula_unit": 0.53}, "ground_state": {"method": "r²SCAN", "program": "our DFT code", "energy_above_hull_meV_per_atom": 22, "magnetic_order": "ferrimagnetic"}, "notes_on_the_results": {"notes": ["The density has maxima away from the nuclei, whose 0.53 electrons per formula unit belong to no atom.", "The basins leave out 2% of the cell, where the density is under 0.001 electrons per bohr³ or belongs to no atom.", "The remaining notes are on the crystal's structure and ground state.", "The crystal's relaxation began in space group P-3m1 with 14 atoms in the primitive cell, and didn't keep that symmetry."]}, "run_times": {"this_property": ["Our DFT code, r²SCAN single point with Bader charges (56 atoms, 100 k-points, spin-polarised): 18 min on 16 vCPUs (AMD EPYC)."]}}